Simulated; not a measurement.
{"material": "amorphous Hf₆₄La₂₅Zr₁₁ oxynitride with 34% N", "family": "amorphous high-κ oxides", "design": {"base": "Hf", "second": "La", "second_percent": 25, "third": "Zr", "third_percent": 11, "fourth": null, "fourth_percent": 0, "nitrogen": 34}, "nominal_atomic_percent": {"Hf": 24.59, "La": 9.61, "N": 20.94, "O": 40.64, "Zr": 4.23}, "method": "The learned potential PET-MAD-S 1.6 cooled 6 melts of about 99 atoms (starting temperature 4400 to 4500 K) at 98 to 99 K/ps, with its pressure corrected to DFT's, to 45% of their starting temperature, and then to 300 K in a few ps. r²SCAN+rVV10 then relaxed each glass's atoms and volume at 0 K. Springs kept the hot anions from pairing. So fast a quench leaves more disorder than a real glass has, and the composition may really crystallise or unmix. VASP then calculated the cells in r²SCAN+rVV10 at one k-point, without spin. A cell counts as relaxed if no force is over 0.15 eV/Å. A learned potential proposes how the ions follow a strain or a field, and directions in which it slides are pinned. That can leave one cell's modulus a fifth too high. The moduli are Voigt's averages, an upper bound. Neighbours are counted within 1.32 times the cation's usual distance to its three nearest anions, and their means are over the cations. The mean bond length averages each kind of bond's median. The formation energy is from the elements' crystals and molecules, whose runs had their own cutoff and k-meshes, with no correction. The electrons' responses are plain r²SCAN's. The spectrum is of independent electrons on a finer mesh, with the empty bands raised by HSE06's shift. Tauc's line is fitted where α is 30,000 to 200,000 per cm, and no gap is given where it ends well below the cells' lowest transitions. The index is at 633 nm, from ε∞ in a finite field, with that spectrum's dispersion.", "check_against_measurements": {"summary": "Against measurements on dense films and bulk glasses of oxides and oxynitrides, this method's mean error, and its root-mean-square error in a change, were: density 1% low and 5% (45 cases); Young's modulus 18% low and 21% (29 cases); index 1% high and 3% (34 cases); dielectric constant κ 3% low and 37% (76 cases); Tauc gap 13% low and 23% (31 cases, and 1 with no value). Over amorphous materials of all sorts, they were 1% high and 2% for 50 bond lengths, and 1% high and 13% for 53 coordination numbers. No formation energy or thermal conductivity was compared.", "properties": {"density": {"bar": "met", "least_change_taken_as_resolved": "12%"}, "Young's modulus": {"bar": "missed, with an error in a change of 21% (23% among films), against a bar of 11% and 64% for predicting no change", "least_change_taken_as_resolved": "26%"}, "refractive index": {"bar": "missed, with an error in a change of 4.1% among films, against a bar of 3.5% and 19% for predicting no change", "least_change_taken_as_resolved": "7%"}, "dielectric constant κ": {"bar": "missed, with an error in a change of 37% (45% among films), against a bar of 15% and 90% for predicting no change", "least_change_taken_as_resolved": "57%"}, "Tauc gap": {"bar": "missed, with an error in a change of 23%, against a bar of 9% and 39% for predicting no change", "least_change_taken_as_resolved": "26%"}, "mean bond length": {"bar": "missed, with an error in a change of 2.7% among films, against a bar of 2% and 22% for predicting no change", "least_change_taken_as_resolved": "4%"}, "mean coordination number": {"bar": "missed, with an error in a change of 13% (15% among films), against a bar of 10% and 69% for predicting no change", "least_change_taken_as_resolved": "17%"}}}, "density_g_per_cm3": {"mean": 8.357, "standard_error": 0.098, "cells": 6}, "youngs_modulus_gpa": {"mean": 132.188, "standard_error": 4.279, "cells": 6}, "refractive_index": {"mean": 2.33, "standard_error": 0.019, "cells": 4}, "static_dielectric_constant": {"mean": 23.782, "standard_error": 1.661, "cells": 4}, "tauc_gap_ev": {"mean": 3.525, "standard_error": 0.096, "cells": 4}, "mean_coordination": {"mean": 6.039, "standard_error": 0.078, "cells": 6}, "mean_bond_length_angstrom": {"mean": 2.232, "standard_error": 0.007, "cells": 6}, "formation_energy_ev_per_atom": {"mean": -3.013, "standard_error": 0.007, "cells": 6}, "reuss_lower_bound_on_youngs_modulus_gpa": 124.042, "neighbours": {"Hf": {"N": {"number": 2.388, "median_distance_angstrom": 2.126}, "O": {"number": 3.347, "median_distance_angstrom": 2.108}}, "La": {"N": {"number": 1.807, "median_distance_angstrom": 2.591}, "O": {"number": 5.105, "median_distance_angstrom": 2.487}}, "N": {"Hf": {"number": 2.808, "median_distance_angstrom": 2.126}, "La": {"number": 0.824, "median_distance_angstrom": 2.591}, "Zr": {"number": 0.464, "median_distance_angstrom": 2.164}}, "O": {"Hf": {"number": 2.033, "median_distance_angstrom": 2.108}, "La": {"number": 1.202, "median_distance_angstrom": 2.487}, "Zr": {"number": 0.364, "median_distance_angstrom": 2.137}}, "Zr": {"N": {"number": 2.32, "median_distance_angstrom": 2.164}, "O": {"number": 3.52, "median_distance_angstrom": 2.137}}}, "spectrum": {"note": "Near and below the gap it includes the defect states that so fast a quench leaves.", "photon_energy_ev": [2.5, 3.0, 3.5, 4.0, 4.5, 5.0, 5.5, 6.0, 6.5], "epsilon_2": [0.0, 0.0, 0.048, 0.417, 1.507, 2.831, 3.802, 4.722, 5.112]}, "notes_on_the_results": {"remarks": ["HSE06's highest filled and lowest empty levels at Γ, which may be a defect's, lie 3.36, 3.72, 3.56, 3.57 eV apart in the cells. It puts the six levels on each side of the gap 0.84 eV further apart, on average, than r²SCAN does.", "Tauc's line is fitted to the cells' mean r²SCAN spectrum of independent electrons, raised by that much, where α is 30,000 to 200,000 cm⁻¹. α first reaches 10,000 cm⁻¹ at 3.70 eV and 100,000 cm⁻¹ at 4.40 eV.", "The cells' own indices are 2.332, 2.277, 2.339, 2.371, and those cells' mean density is 8.329 g/cm³."]}, "run_times": ["melt and quench on the learned potential PET-MAD-S 1.6 (with VASP's single points, to correct its pressure), 6 runs (96 to 104 atoms): 5,338 to 5,751 s each on 4 vCPUs (AMD EPYC).", "r²SCAN+rVV10 relaxation in VASP, 6 runs (96 to 104 atoms): 574 to 2,269 s each on 16 vCPUs (AMD EPYC, Intel Xeon).", "r²SCAN response to a field in VASP, 4 runs (96 to 104 atoms): 2,860 to 5,874 s each on 16 vCPUs (AMD EPYC).", "r²SCAN+rVV10 force constants in VASP, 4 runs (96 to 104 atoms): 725 to 1,148 s each on 16 vCPUs (AMD EPYC, Intel Xeon).", "r²SCAN+rVV10 elastic constants in VASP, 6 runs (96 to 104 atoms): 2,199 to 5,949 s each on 16 vCPUs (AMD EPYC, Intel Xeon).", "HSE06 levels in VASP, 4 runs (96 to 104 atoms): 369 to 770 s each on 16 vCPUs (AMD EPYC).", "r²SCAN optical spectrum in VASP, 4 runs (96 to 104 atoms): 1,157 to 1,873 s each on 16 vCPUs (AMD EPYC)."]}